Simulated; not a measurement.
{"formula": "K2LiAgSe2", "space_group": "Ibam", "property": "spin–orbit splittings at the band edges", "method": {"name": "r²SCAN with spin–orbit coupling", "program": "dft", "known_error": "In our tests on 11 semiconductors with no atom heavier than tellurium, r²SCAN's split-off energies were typically 5% under the measured ones (in Carrier and Wei, arXiv:cond-mat/0403409), while its gaps are usually too narrow, and its spin splittings have had only one test against measurement (Sakano et al., arXiv:1205.3005)."}, "notes": ["The bands, and so the gap, were made self-consistent with spin–orbit coupling, with no atom moved.", "The crystal has an inversion, which with time reversal keeps every level twofold, so no band's spins are split.", "The remaining notes are on the crystal's structure and ground state.", "r²SCAN+rVV10 puts Cu's and Ag's filled d levels too high, so such a compound's gap is typically 0.6 to 1.1 eV too narrow, and can close."], "caution": "Some of these results are doubtful; see the notes after them.", "values": {"r²SCAN_gap_without_the_coupling_eV": 1.89, "r²SCAN_gap_with_the_coupling_eV": 1.85, "valence_top_at": "Γ", "conduction_bottom_at": "Γ", "valence_spin_splitting_meV": 0, "valence_spin_splitting_coefficient_α_eV_Å": 0, "conduction_spin_splitting_meV": 0, "conduction_spin_splitting_coefficient_α_eV_Å": 0}, "structure": {"cell": {"a": 6.337, "b": 14.866, "c": 6.301}, "sites": [["K", "8j", 0.2381, 0.3292, 0], ["Li", "4a", 0, 0, 0.25], ["Ag", "4b", 0.5, 0, 0.25], ["Se", "8j", 0.2337, 0.1032, 0]], "relaxed_in": "r²SCAN+rVV10", "starting_structure": "a calculated one from the Alexandria database"}, "ground_state": {"method": "r²SCAN+rVV10", "program": "dft", "energy_above_hull_meV_per_atom": 5, "magnetic_order": "none"}, "notes_on_the_results": {"notes": ["Without the coupling, the valence edge at Γ has three levels within 364 meV. With it, the second pair of levels there lies 189 meV lower than the first, and the third 455 meV lower. The closest fit to one threefold level has a split-off energy of 237 meV. That doesn't count as a value, since levels so far apart may be unrelated, and fit by chance.", "Without the coupling, the conduction edge isn't a threefold level that lies clear of the other bands, so it gets no split-off energy."]}, "run_times": {"this_property": ["r²SCAN single point, 2 runs (12 atoms): 5 s (32 k-points) and 9 s (147 k-points) on 4 vCPUs (AMD EPYC).", "r²SCAN single point with band energies, 2 runs (12 atoms, 32 k-points): 6 s (bands at 4 k-points) and 13 s (bands at 60 k-points) on 4 vCPUs (AMD EPYC).", "r²SCAN+SOC single point with band energies (12 atoms, 32 k-points, with a search for the band edges over many further k-points): 18 s on 16 vCPUs (Intel Xeon).", "Together these used 7.0 vCPU-minutes."]}}